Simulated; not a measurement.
{"property": "XPS core-level shifts at a defect", "host": "zircon, ZrSiO₄", "formula": "ZrSiO4", "space_group": "I4_1/amd", "defect": "La on a site of Zr", "symbol": "La_Zr(-1)", "charge": -1, "series": ["Core-level shifts of the host's atoms around a guest on a site of Zr in zircon, ZrSiO₄"], "method": "Every value is calculated by DFT, and not measured, in the plane-wave PAW program VASP 6.6.1. The cell has 180 sites, on a lattice from r²SCAN in our DFT code, with one mean-value k-point, a cutoff of 410 eV and the PAW files La, O, Si_GW and Zr_sv. The start is the lowest state of this charge in an earlier search of many sites, shapes and spins, in r²SCAN and HSE06. Its relaxation is in the meta-GGA r²SCAN, as a closed shell. That state's bonds, charges and core levels are used to choose at most three atoms, within 5.5 Å of the defect. On that structure, r²SCAN, the screened hybrid HSE06 and the GGA PBEsol give each one's binding energy as the difference of two total energies (ΔSCF), without and with a whole core hole. Its electron leaves the cell, the valence electrons relax, and the atoms and the other core electrons are held. The hole has no spin, and there is no spin–orbit coupling. Such an energy holds a constant of the PAW file, so only its shift is given, from a reference in the same supercell. Our own code aligns each cell with the perfect one by its far atoms' core levels, and takes out the potential of a charged defect's images, as Kumagai and Oba's point charges (Phys. Rev. B 89, 195205) in the crystal's calculated static permittivity. Bader charges are from critic2, with the smooth valence density summed in the whole density's basins, so they can differ from all-electron ones. The warm-ups start from neutral atoms' density, which in a charged cell draws a harmless warning from VASP's mixer (BRMIX).", "definitions": "A positive shift is to a higher binding energy. It's that between two peaks of one sample, with one Fermi level, in the limit of few defects. A defect that moves the Fermi level also moves all the peaks together, which isn't counted. A charged defect's own potential is counted, with no screening by free carriers or by a nearby defect of the other sign. The initial-state part is from the Kohn–Sham core level in the ground state, and the screening part is the rest, which is negative where the electrons screen the hole better than at the reference. The final state is the one that an SCF with a closed shell reached, and there are no satellites, widths or intensities. Few atoms lie beside a dilute defect, so a shift doesn't show that its peak could be seen. A small v is a vacancy.", "lab_check": "This method missed its lab check, whose mark was a mean miss of 25%. On 36 shifts of a host's atom with one or two known bonds changed, r²SCAN's mean miss was 0.63 eV, or 56% of the measured shifts' mean size (59% in HSE06 and 52% in PBEsol). Of the 34 that were measured at 0.3 eV or more, it gave 33 the right sign and 1 almost no shift, but it gave the smaller shift of Si–H in silicon the wrong sign. All are lines of O, C, Si, Ge or As, so no metal's line was checked, and none was measured at a lone defect in a bulk crystal. They are of the same bond at a surface, at an interface or in a film, where its strain, screening and charge differ. Our shift was too large in 13 of the 14 where our defect was charged (mostly O–H), and too small in 15 of the 22 where it was neutral. On 6 shifts between two forms of a guest, mostly in heavily doped or implanted samples, r²SCAN's mean miss was 2.55 eV (89%), with every sign right. Most of that miss is from two shifts in SiO₂ between forms of opposite charge, which it made about 2.5 times too large.", "known_error": "In our tests in r²SCAN, a cell about twice as large moved 35 shifts at 16 charged defects by a mean 0.02 eV (1.5% of their mean size) and at most 0.08, and 12 shifts at 6 neutral ones by a mean 0.04 eV (6%) and at most 0.15, at a deep defect in silicon. A cutoff of 600 eV with harder PAW files for the light elements moved 20 shifts by a mean 0.01 eV (0.7%). Like atoms' core levels in the perfect cells differ by up to 0.04 eV, and mostly by under 0.01, so a shift of under 0.1 eV means little. Searching 61 defects again, with three times the random moves, found a lower state at 7 of their 183 stable charges (4%).", "notes": ["La's own line isn't given, as charge that falls into its 4f shell splits that line.", "In our tests on a few gas molecules, the frozen core of this PAW file for Si made Si 2p shifts about 10% larger than all-electron ΔSCF's in PySCF with bonds to F or Cl, and about 20% with bonds to O."], "lines": [{"line": "O 1s", "atom": "O5", "which": "the O whose bonds the defect changes most, or one of several such, which is on or near a site of its own, 2.3 Å from the nearest part of the defect", "neighbours_in_r²SCAN": "1 Si at 1.60 Å, 1 Zr at 2.16 Å and 1 La at 2.32 Å", "Bader_charge_in_r²SCAN_e": -1.49, "against": "the line of O in the perfect crystal", "shift_eV": {"r²SCAN": -0.64, "HSE06": -0.66, "PBEsol": -0.62}, "agreement_between_methods": "The three methods agree on the sign. They span 0.04 eV, or 6% of their mean size.", "parts_in_r²SCAN_eV": {"initial_state": -0.74, "screening": 0.1}, "alignment_and_images_included_in_r²SCAN_eV": -0.19, "reference_sites_in_r²SCAN": [{"neighbours": "1 Si at 1.62 Å and 2 Zr at 2.13 to 2.28 Å", "Bader_charge_e": -1.48}]}, {"line": "Si 2p", "atom": "Si11", "which": "of the Si at and around the defect, the one with the largest initial-state shift, which is on or near a site of its own, 3.1 Å from the nearest part of the defect", "neighbours_in_r²SCAN": "4 O at 1.61 to 1.63 Å", "Bader_charge_in_r²SCAN_e": 3.19, "against": "the line of Si in the perfect crystal", "shift_eV": {"r²SCAN": -0.45, "HSE06": -0.46, "PBEsol": -0.43}, "agreement_between_methods": "The three methods agree on the sign. They span 0.03 eV, or 7% of their mean size.", "parts_in_r²SCAN_eV": {"initial_state": -0.45, "screening": 0.0}, "alignment_and_images_included_in_r²SCAN_eV": -0.18, "reference_sites_in_r²SCAN": [{"neighbours": "4 O at 1.62 Å", "Bader_charge_e": 3.19}]}, {"line": "Zr 3d", "atom": "Zr15", "which": "of the Zr at and around the defect, the one with the largest initial-state shift, which is on or near a site of its own, 3.7 Å from the nearest part of the defect", "neighbours_in_r²SCAN": "8 O at 2.12 to 2.39 Å", "Bader_charge_in_r²SCAN_e": 2.75, "against": "the line of Zr in the perfect crystal", "shift_eV": {"r²SCAN": -0.28, "HSE06": -0.29, "PBEsol": -0.27}, "agreement_between_methods": "The three methods agree on the sign. They span 0.02 eV, or 7% of their mean size.", "parts_in_r²SCAN_eV": {"initial_state": -0.29, "screening": 0.01}, "alignment_and_images_included_in_r²SCAN_eV": -0.18, "reference_sites_in_r²SCAN": [{"neighbours": "8 O at 2.13 to 2.28 Å", "Bader_charge_e": 2.75}]}], "structure_in_r²SCAN": {"shape": "One La lies on an 8-fold site of Zr, with 8 O at 2.32 to 2.47 Å.", "largest_force_eV_per_Å": 0.02, "triplet_above_the_closed_shell_at_this_structure_and_k_point_eV": 5.32, "nearest_and_most_shifted_atoms": {"columns": "atom, x, y and z (Å from the defect's middle), Bader charge (e), and initial-state shift (eV; O 1s, Si 2p and Zr 3d) from its own site in the perfect crystal, or for one of the defect's own atoms from its reference", "rows": ["La1 0.000 0.000 0.000 +2.22 –", "O2 2.289 -0.006 -0.378 -1.49 -0.74", "O3 -2.289 0.006 -0.378 -1.49 -0.74", "O4 0.007 2.289 0.381 -1.49 -0.74", "O5 -0.006 -2.289 0.381 -1.49 -0.74", "O6 0.001 -1.297 -2.099 -1.50 -0.60", "O7 -0.001 1.297 -2.099 -1.50 -0.60", "O8 -1.296 -0.001 2.100 -1.50 -0.60", "O9 1.297 0.001 2.101 -1.50 -0.60", "Si10 0.000 0.000 -3.060 +3.19 -0.45", "Si11 0.000 0.000 3.062 +3.19 -0.45", "Zr12 -0.002 -3.334 -1.511 +2.75 -0.29", "Zr13 0.002 3.334 -1.511 +2.75 -0.29", "Zr14 -3.333 0.002 1.514 +2.75 -0.29", "Zr15 3.334 -0.002 1.514 +2.75 -0.29", "Si16 -3.430 0.004 -1.503 +3.19 -0.42"]}, "primitive_cell_Å": ["3.3114 3.3114 2.9940", "-3.3114 -3.3114 2.9940", "3.3114 -3.3114 -2.9940"], "supercell_matrix": [[-3, -2, -2], [2, 0, -1], [0, -1, 2]], "nearest_image_Å": 13.8}, "run_times": ["r²SCAN relaxation in VASP, with core levels and a triplet's single point (180 atoms): 1,748 s on 16 vCPUs (AMD EPYC).", "r²SCAN relaxation of the perfect cell in VASP, with core levels (180 atoms): 726 s on 16 vCPUs (AMD EPYC).", "r²SCAN single point in VASP, and its Bader charges in critic2, 2 runs (180 atoms): 317 to 565 s each on 16 vCPUs (AMD EPYC, Intel Xeon).", "r²SCAN single points without a core hole and with each, in VASP, from a semilocal warm-up, 4 runs (180 atoms): 454 to 1,613 s each on 16 vCPUs (AMD EPYC).", "HSE06 single point without a core hole, in VASP, from a semilocal warm-up, 2 runs (180 atoms): 1,585 to 2,185 s each on 16 vCPUs (AMD EPYC, Intel Xeon).", "HSE06 single point with a core hole, in VASP, from a semilocal warm-up, 6 runs (180 atoms): 1,510 to 2,266 s each on 16 vCPUs (AMD EPYC).", "PBEsol single points without a core hole and with each, in VASP, from a semilocal warm-up, 4 runs (180 atoms): 409 to 1,043 s each on 16 vCPUs (AMD EPYC).", "PBEsol single point without a core hole, in VASP, from a semilocal warm-up (180 atoms): 254 s on 16 vCPUs (AMD EPYC)."]}